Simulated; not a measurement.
{"formula": "BaSrCuO3", "space_group": "C2/m", "property": "relaxed structure and formation energy", "method": {"name": "r²SCAN", "program": "dft", "known_error": "On oxides and halides in our tests, it missed measured formation enthalpies by 0.07 eV per atom and volumes by 1% on average. Its competing phases and elements may have used any of our builds. Put on one zero, their energies agreed within 0.13 meV per atom in nine of ten, but about one magnetic run in fifty ended in another state."}, "notes": ["A learned potential took the relaxation's first steps, and DFT finished it. No distortion of lower symmetry was looked for, except any that an order of spins or orbitals brings, so the crystal may be unstable against one.", "The hull is built from a list of measured and predicted phases of these elements, in the same method. Most of those were relaxed by a learned potential and then loosely by DFT, which in a few left the potential's cell as it was.", "In our tests the cohesive energies of 22 transition metals missed by 0.4 eV per atom on average, and a compound carries its elements' errors in proportion.", "A label such as O1 counts that element's sites, in the structure's order.", "The formation energy is relative to bcc Ba, fcc Sr (ferromagnetic in r²SCAN, unlike the real metal; the moments lower that metal by about 8 meV per Sr atom), fcc Cu and O₂ molecules.", "Our list of phases has no other structure of this formula, so none was compared.", "Its gap is called direct or indirect in the zone of the magnetic cell, which is twice as large as the crystal's primitive cell and folds its bands.", "r²SCAN can choose the wrong magnetic order, or give one to a crystal that really has none."], "caution": "Some of these results are doubtful; see the notes after them.", "values": {"formation_energy_eV_per_atom": -2.246, "energy_above_hull_meV_per_atom": 7, "cohesive_energy_eV_per_atom": 4.95, "band_gap_eV": 1.09, "gap_is_direct": true, "least_direct_gap_eV": 1.09, "density_g_per_cm3": 5.93, "volume_Å3_per_atom": 15.71, "magnetic_order": "antiferromagnetic", "kind_of_order_is_decided_in_this_method": true, "net_moment_μB_per_formula_unit": 0.0, "dimensions_of_bonding": 3, "is_polar": false, "nearest_neighbours_Å": {"Cu–O": 1.93, "Sr–O": 2.53, "Ba–O": 2.63}, "neighbours": {"Ba": "7 O at 2.63 to 2.81 Å", "Sr": "7 O at 2.53 to 2.65 Å", "Cu": "4 O (1 at 1.93, 1 at 1.95 and 2 at 2.00 Å) [CuO₄ square]", "O1": "2 Cu at 2.00 Å (180° apart), 2 Sr at 2.53 and 2.55 Å and 2 Ba at 2.69 and 2.73 Å", "O2": "1 Cu at 1.95 Å, 3 Sr (1 at 2.57 and 2 at 2.64 Å) and 2 Ba at 2.77 Å", "O3": "1 Cu at 1.93 Å, 3 Ba (1 at 2.63 and 2 at 2.81 Å) and 2 Sr at 2.65 Å"}, "shortest_distances_of_other_pairs_Å": {"Sr–Cu": 3.22, "Ba–Cu": 3.35, "Cu–Cu": 3.4, "Ba–Sr": 3.64, "Ba–Ba": 3.73, "Sr–Sr": 3.77}, "lowest_mixture_of_other_formulas": [{"formula": "Ba2CuO3", "space_group": "Immm", "share_of_atoms": 0.5, "formation_energy_eV_per_atom": -2.188, "structure_is_from": "the Materials Project"}, {"formula": "Sr2CuO3", "space_group": "Immm", "share_of_atoms": 0.5, "formation_energy_eV_per_atom": -2.317, "structure_is_from": "the Materials Project"}], "energy_above_that_mixture_meV_per_atom": 7}, "structure": {"cell": {"a": 13.33, "b": 4, "c": 7.347, "beta": 105.8}, "sites": [["Ba", "4i", 0.1452, 0, 0.0751], ["Sr", "4i", 0.1469, 0, 0.5707], ["Cu", "4i", 0.4992, 0, 0.7312], ["O", "4i", 0.0003, 0, 0.2686], ["O", "4i", 0.3474, 0, 0.6608], ["O", "4i", 0.3502, 0, 0.1903]], "relaxed_in": "r²SCAN", "before_relaxation": {"source": "a calculated one from the Alexandria database", "space_group": "C2/m", "cell": {"a": 13.419, "b": 4.065, "c": 7.43, "beta": 105.93}, "sites": [["Ba", "4i", 0.1452, 0, 0.0755], ["Sr", "4i", 0.1462, 0, 0.5703], ["Cu", "4i", 0.4991, 0, 0.7315], ["O", "4i", 0.0002, 0, 0.2685], ["O", "4i", 0.3472, 0, 0.6602], ["O", "4i", 0.3501, 0, 0.1901]]}}, "notes_on_the_results": {"notes": ["Through its 7 O, Ba shares faces with 2 Sr, edges with 5 Ba, 2 Sr and 4 Cu, and corners with 6 Sr and 1 Cu. Through its 7 O, Sr shares faces with 2 Ba, edges with 2 Ba, 5 Sr and 4 Cu, and corners with 6 Ba and 1 Cu. Through its 4 O, Cu shares edges with 4 Ba and 4 Sr, and corners with 1 Ba, 1 Sr and 2 Cu (Cu–O–Cu 180°).", "The relaxed crystal is itself among the listed phases, one from Alexandria.", "Without a U, the gap in r²SCAN of a compound with moments on an open d shell can be several times too narrow."]}, "run_times": {"relaxation_and_ground_state": ["The learned potential PET-MAD, first guess at the structure, which DFT may not use (12 atoms): 16 s on 4 vCPUs (Intel Xeon).", "r²SCAN single point, 6 runs (12 atoms): from 15 s (160 k-points, light settings) to 25 s (60 k-points, spin-polarised) on 4 vCPUs (AMD EPYC), summing to 1.8 min.", "r²SCAN single point, 14 runs: from 9 s (12 atoms, 144 k-points, spin-polarised, light settings) to 41 s (24 atoms, 120 k-points, spin-polarised) on 16 vCPUs (AMD EPYC), summing to 4.6 min.", "r²SCAN relaxation, 4 runs: from 13 s (12 atoms, 225 k-points, 4 steps) to 20 s (12 atoms, 225 k-points, spin-polarised, 5 steps) on 16 vCPUs (AMD EPYC), summing to 62 s.", "r²SCAN single point with band energies, 2 runs (24 atoms, 120 k-points, spin-polarised): 45 s (bands at 54 k-points) and 62 s (bands at 77 k-points) on 16 vCPUs (AMD EPYC).", "Together these used 2.1 vCPU-hours."]}}